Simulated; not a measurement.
{"material": "amorphous SiO₂/largely crystalline HfO₂ with an oxide layer of V, at 3.6×10¹⁴ cations/cm²", "family": "thinner and thicker dipole layers between amorphous silica and largely crystalline hafnia", "design": {"dopant": "V", "codopant": null, "share": 50, "cations": 4}, "added_cations_1e14_per_cm2": {"V": 3.63}, "method": "Learned potentials made this structure. NEP89 quenched the two films, and PET-MAD relaxed them, and then, with every mass set to 25 u, melted the middle of the stack at 5000 K, held it at 3200 K for 4.5 ps, cooled it to 1400 K in 9 ps and then to 100 K, and relaxed it. r²SCAN at 500 eV (PAW, Γ point, dipole correction) then relaxed it for up to 12 steps, towards 0.12 eV/Å. Atoms tagged 0 stayed where the potentials put them, and those tagged 2 moved as one body. The undoped stacks' and crystalline oxides' values were calculated beforehand in the DFT code, with the same PAW files. A threshold shift is the vacuum step of a blank, which is the same stack with a layer of HfO₂, less this stack's. The blank's layer has as many cations as this one. What HSE06 adds to the blank is taken from a blank with eight. No cell was tested for whether bonds still join the silica to the hafnia.", "check_against_measurements": "At this dose the method failed its check. With La, Al and Y, mean shifts from the blank were 0.165 V off, where predicting no shift gives 0.166, though the three came out in the measured order. From the stack with no layer, which wasn't the check's zero, they were 0.05 V off. The measured values were interpolated or scaled from other doses, and the other elements and quantities are unchecked at this one. No measured shift was compared for V.", "limits": "There is no silicon channel, gate metal or fixed charge, and the layer was put at the interface by hand. The potentials have no explicit long-range electrostatics. PET-MAD's energies favour large dipoles more than r²SCAN's do, so it probably exaggerates differences between layers. The slab's free faces can set its gap. The melt's height is fixed by an assumed volume for each oxide, which the added thickness mostly repeats.", "note": "This is one small glass. Its step scatters from glass to glass by 0.6 to 1.2 V, depending on the layer, so only the mean of many is a prediction. A state's shares are as the DFT code divides it among the atoms, and another division would give other shares.", "zero_of_the_shifts": "The blank only adds HfO₂ to HfO₂, which should shift nothing, yet its vacuum step lies 0.21 ± 0.05 V from that of the stack with no layer, for an unknown cause. So the zero of these shifts is unsure by about that much, and those from the blank were mostly more negative than the measured ones. This layer's mean shift is negative from the blank and positive from the stack with no layer, so the calculation doesn't show which way it moves a threshold.", "threshold_shift_of_all_cells_V": {"mean": -0.183, "standard_error": 0.064, "cells": 127, "mean_from_the_stack_with_no_layer": 0.032}, "r2SCAN": {"vacuum_step_hafnia_less_silica_eV": -2.083, "slab_gap_eV": 2.675, "highest_filled_state_shares": {"O": 0.95, "Si": 0.01, "Hf": 0.03, "V": 0.01}, "lowest_empty_state_shares": {"O": 0.24, "Si": 0.0, "Hf": 0.05, "V": 0.7}, "threshold_shift_V": 1.084, "largest_force_left_eV_per_angstrom": 0.111, "dopants": {"V": {"effective_coordination_number": 3.6, "oxygen_bond_angstrom": 1.702, "share_of_its_oxygens_on_Si": 0.31, "share_of_its_oxygens_on_Hf": 0.5}}, "Si_O_Si_bridges": 43, "oxygens_on_one_Si": 10, "O_O_bonds": 0}, "structure_from_the_learned_potentials": {"cell_angstrom": [10.5, 10.5, 28.0], "elements": "O O Si O O O O Si Si O O Si O O O Si O O Si Si Si O O Si O O O Si O O Si Si O O O O O Si Si O O O Si Si O O Si O O Si O O O O O O O O O Si O Si Si O O O O Si Si O O Si O Hf O Hf O Hf Hf O O Hf Hf O O O O Hf O O O O O O O Hf O Hf O Hf O Hf O O Hf O O Hf O O O Hf O Hf O O O O O Hf O O O Hf O O O O Hf Hf O Hf Hf Hf O O O Hf O O O O O Hf O O V V V O O V O O O O O O", "tags": "01110100010100111001001000001100110001001010111011101010000110101111011111221112112122221122211211111212211122222222111112111212122112122221122211111111111111", "positions_angstrom": [[2.293, 9.936, 7.066], [8.754, 3.884, 11.722], [6.91, 9.166, 11.123], [3.011, 5.046, 10.872], [10.026, 10.475, 7.271], [9.186, 6.648, 11.668], [7.614, 9.796, 5.962], [3.198, 8.731, 6.472], [0.568, 2.601, 8.539], [2.0, 0.592, 11.132], [9.346, 1.275, 5.174], [4.139, 8.455, 12.519], [1.461, 1.271, 8.547], [9.196, 4.045, 5.306], [4.086, 1.631, 12.302], [6.529, 6.462, 9.618], [8.008, 9.427, 12.293], [6.15, 9.936, 8.118], [1.002, 10.329, 7.965], [4.221, 10.244, 15.148], [3.392, 6.002, 7.348], [3.493, 7.612, 7.624], [4.778, 9.775, 16.667], [0.441, 7.893, 5.671], [5.853, 1.203, 6.156], [0.282, 7.858, 7.313], [1.754, 5.787, 7.414], [6.083, 5.442, 6.613], [7.062, 7.961, 10.031], [4.366, 0.35, 9.92], [0.398, 6.431, 8.123], [9.341, 2.633, 6.095], [7.599, 5.388, 10.127], [3.499, 2.678, 9.996], [2.081, 8.043, 5.399], [0.166, 2.857, 6.997], [4.703, 9.292, 5.99], [2.957, 4.107, 9.544], [6.062, 10.117, 6.501], [10.09, 9.16, 5.09], [3.165, 2.888, 15.716], [6.029, 2.026, 8.617], [4.323, 5.551, 11.674], [9.2, 10.286, 5.866], [1.196, 9.403, 9.296], [1.449, 3.866, 9.041], [1.629, 9.528, 10.856], [9.614, 5.577, 7.528], [0.762, 3.42, 11.937], [3.445, 1.323, 10.864], [9.912, 2.543, 9.685], [6.267, 6.156, 8.056], [7.118, 5.739, 12.808], [4.55, 5.86, 6.146], [2.927, 8.75, 11.495], [10.116, 6.56, 5.159], [7.469, 5.895, 5.84], [5.995, 3.833, 6.617], [8.076, 2.392, 7.074], [5.833, 0.541, 9.265], [5.502, 8.963, 11.866], [9.087, 5.544, 5.951], [9.888, 2.814, 11.301], [3.85, 4.76, 8.317], [0.385, 8.703, 11.516], [4.233, 6.831, 12.699], [6.921, 0.124, 10.38], [0.158, 7.107, 11.276], [6.465, 2.39, 7.099], [2.095, 4.628, 14.235], [0.433, 6.65, 9.706], [8.168, 5.39, 11.653], [6.433, 4.694, 19.068], [8.272, 0.43, 18.675], [4.64, 0.421, 20.9], [8.132, 1.683, 22.479], [7.902, 7.475, 18.1], [1.201, 5.556, 18.717], [2.903, 4.971, 16.064], [6.378, 2.834, 22.908], [8.254, 9.657, 17.124], [5.359, 2.499, 13.52], [9.878, 4.269, 21.377], [0.484, 2.033, 16.015], [4.64, 5.671, 20.895], [9.885, 0.393, 22.854], [1.129, 0.427, 20.896], [4.634, 6.931, 22.477], [7.953, 2.065, 17.504], [5.261, 7.453, 18.281], [9.888, 8.084, 22.906], [8.136, 8.399, 21.093], [4.637, 8.398, 21.088], [6.387, 9.993, 19.08], [2.71, 6.356, 17.651], [4.633, 1.683, 22.48], [4.871, 4.408, 12.71], [4.473, 5.748, 18.754], [6.134, 3.82, 15.132], [6.455, 8.379, 17.038], [9.597, 1.376, 11.998], [1.13, 1.684, 22.478], [10.199, 6.893, 18.509], [1.129, 3.151, 21.087], [1.131, 6.934, 22.473], [2.902, 9.749, 19.29], [0.641, 9.308, 17.263], [6.369, 3.437, 17.194], [6.389, 0.393, 22.851], [4.632, 3.145, 21.085], [2.882, 5.641, 22.839], [9.885, 9.521, 21.38], [8.128, 5.677, 20.896], [2.881, 4.264, 21.374], [8.13, 3.15, 21.089], [1.124, 5.674, 20.893], [5.149, 0.994, 14.801], [0.968, 4.397, 17.101], [4.098, 6.11, 15.127], [5.875, 5.749, 14.375], [2.868, 4.534, 19.376], [2.882, 8.081, 22.905], [10.174, 1.568, 18.611], [4.573, 0.282, 18.603], [9.897, 4.344, 19.202], [6.383, 5.642, 22.852], [5.316, 1.976, 18.075], [6.382, 8.083, 22.91], [9.825, 3.132, 17.387], [6.388, 9.517, 21.382], [8.14, 0.426, 20.898], [1.078, 0.041, 18.762], [8.323, 5.713, 18.767], [6.381, 4.268, 21.379], [8.653, 0.523, 14.419], [9.88, 2.835, 22.906], [2.882, 0.392, 22.847], [8.134, 6.931, 22.481], [2.881, 2.833, 22.904], [6.588, 7.217, 15.503], [9.77, 9.648, 19.328], [1.134, 8.401, 21.083], [9.879, 5.643, 22.849], [2.885, 9.517, 21.38], [9.66, 7.598, 15.95], [4.103, 9.081, 14.027], [9.673, 8.313, 17.339], [8.284, 0.615, 12.888], [2.131, 1.655, 16.139], [8.255, 4.529, 17.138], [6.965, 1.764, 12.745], [0.823, 4.775, 13.141], [4.629, 4.537, 17.198], [2.65, 0.24, 15.283], [5.19, 6.155, 10.455], [2.512, 1.263, 17.798], [9.989, 4.848, 14.01], [1.133, 6.309, 12.281]]}, "structure_after_r2SCAN": {"cell_angstrom": [10.5, 10.5, 28.0], "elements": "O O Si O O O O Si Si O O Si O O O Si O O Si Si Si O O Si O O O Si O O Si Si O O O O O Si Si O O O Si Si O O Si O O Si O O O O O O O O O Si O Si Si O O O O Si Si O O Si O Hf O Hf O Hf Hf O O Hf Hf O O O O Hf O O O O O O O Hf O Hf O Hf O Hf O O Hf O O Hf O O O Hf O Hf O O O O O Hf O O O Hf O O O O Hf Hf O Hf Hf Hf O O O Hf O O O O O Hf O O V V V O O V O O O O O O", "tags": "01110100010100111001001000001100110001001010111011101010000110101111011111221112112122221122211211111212211122222222111112111212122112122221122211111111111111", "positions_angstrom": [[2.293, 9.936, 7.066], [8.684, 3.725, 11.703], [6.917, 9.092, 11.06], [3.037, 4.984, 10.854], [10.026, 10.475, 7.271], [9.243, 6.492, 11.708], [7.614, 9.796, 5.962], [3.198, 8.731, 6.472], [0.568, 2.601, 8.539], [2.022, 0.486, 11.134], [9.346, 1.275, 5.174], [4.163, 8.288, 12.424], [1.461, 1.271, 8.547], [9.196, 4.045, 5.306], [4.131, 1.499, 12.231], [6.595, 6.386, 9.605], [8.021, 9.27, 12.237], [6.15, 9.936, 8.118], [1.002, 10.329, 7.965], [4.184, 10.007, 15.077], [3.392, 6.002, 7.348], [3.493, 7.612, 7.624], [4.694, 9.474, 16.579], [0.441, 7.893, 5.671], [5.853, 1.203, 6.156], [0.282, 7.858, 7.313], [1.754, 5.787, 7.414], [6.083, 5.442, 6.613], [7.112, 7.895, 9.98], [4.358, 0.297, 9.855], [0.398, 6.431, 8.123], [9.341, 2.633, 6.095], [7.695, 5.327, 10.078], [3.475, 2.621, 9.972], [2.081, 8.043, 5.399], [0.166, 2.857, 6.997], [4.703, 9.292, 5.99], [2.959, 4.063, 9.521], [6.062, 10.117, 6.501], [10.09, 9.16, 5.09], [3.061, 2.543, 15.639], [6.029, 2.026, 8.617], [4.388, 5.394, 11.632], [9.2, 10.286, 5.866], [1.177, 9.375, 9.282], [1.441, 3.86, 9.042], [1.64, 9.43, 10.833], [9.614, 5.577, 7.528], [0.727, 3.33, 11.792], [3.436, 1.245, 10.811], [9.856, 2.506, 9.614], [6.267, 6.156, 8.056], [7.115, 5.601, 12.767], [4.55, 5.86, 6.146], [2.944, 8.603, 11.413], [10.116, 6.56, 5.159], [7.469, 5.895, 5.84], [5.995, 3.833, 6.617], [8.076, 2.392, 7.074], [5.839, 0.533, 9.256], [5.504, 8.836, 11.769], [9.087, 5.544, 5.951], [9.834, 2.698, 11.231], [3.85, 4.76, 8.317], [0.404, 8.615, 11.524], [4.286, 6.67, 12.662], [6.911, 0.083, 10.384], [0.189, 7.016, 11.29], [6.465, 2.39, 7.099], [2.107, 4.3, 14.094], [0.445, 6.616, 9.709], [8.186, 5.267, 11.633], [6.316, 4.26, 18.953], [8.153, 0.013, 18.56], [4.504, -0.038, 20.776], [7.996, 1.224, 22.355], [7.78, 7.068, 18.014], [1.08, 5.11, 18.593], [2.819, 4.621, 15.948], [6.242, 2.375, 22.784], [8.148, 9.262, 17.011], [5.392, 2.287, 13.485], [9.742, 3.809, 21.253], [0.371, 1.627, 15.906], [4.503, 5.212, 20.771], [9.749, -0.067, 22.729], [0.993, -0.033, 20.772], [4.498, 6.471, 22.352], [7.83, 1.658, 17.41], [5.124, 7.031, 18.187], [9.752, 7.624, 22.782], [7.999, 7.94, 20.969], [4.501, 7.938, 20.964], [6.254, 9.56, 18.948], [2.587, 5.953, 17.582], [4.497, 1.224, 22.355], [4.903, 4.216, 12.644], [4.342, 5.326, 18.649], [6.089, 3.574, 15.068], [6.324, 8.044, 17.016], [9.618, 1.238, 11.9], [0.994, 1.224, 22.354], [10.064, 6.438, 18.365], [0.993, 2.691, 20.962], [0.995, 6.475, 22.349], [2.764, 9.311, 19.172], [0.515, 8.854, 17.135], [6.256, 3.049, 17.108], [6.253, -0.066, 22.727], [4.496, 2.686, 20.96], [2.746, 5.182, 22.714], [9.749, 9.061, 21.256], [7.992, 5.217, 20.772], [2.745, 3.805, 21.25], [7.994, 2.69, 20.964], [0.988, 5.215, 20.769], [5.08, 0.798, 14.782], [0.85, 3.983, 16.973], [4.046, 5.772, 15.079], [5.829, 5.512, 14.302], [2.735, 4.077, 19.253], [2.746, 7.622, 22.78], [10.05, 1.122, 18.48], [4.43, -0.092, 18.511], [9.769, 3.891, 19.087], [6.247, 5.182, 22.728], [5.204, 1.592, 18.029], [6.246, 7.624, 22.786], [9.702, 2.705, 17.269], [6.252, 9.057, 21.258], [8.004, -0.034, 20.774], [0.955, -0.408, 18.621], [8.213, 5.295, 18.643], [6.245, 3.809, 21.255], [8.874, 0.262, 14.36], [9.744, 2.376, 22.782], [2.746, -0.068, 22.723], [7.998, 6.472, 22.356], [2.745, 2.373, 22.78], [6.487, 6.982, 15.435], [9.642, 9.208, 19.207], [0.998, 7.941, 20.958], [9.743, 5.183, 22.724], [2.749, 9.057, 21.255], [9.491, 7.178, 15.822], [4.145, 8.878, 13.936], [9.53, 7.884, 17.218], [8.394, 0.411, 12.863], [2.027, 1.307, 16.044], [8.147, 4.128, 17.024], [7.043, 1.524, 12.85], [0.845, 4.626, 13.029], [4.513, 4.13, 17.1], [2.585, -0.077, 15.173], [5.282, 6.008, 10.448], [2.389, 0.857, 17.703], [10.013, 4.672, 13.901], [1.191, 6.211, 12.271]]}, "run_times": ["melt and quench of 2 cells with the learned potential PET-MAD, 64 runs (158 atoms): 4,164 to 5,514 s each on 4 vCPUs (AMD EPYC).", "r²SCAN relaxation, 128 runs (158 atoms): 107 to 878 s each on 16 vCPUs (AMD EPYC, Intel Xeon).", "HSE06 single point, 4 runs (158 atoms): 490 to 1,251 s each on 16 vCPUs (AMD EPYC, Intel Xeon)."]}